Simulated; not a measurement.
{"formula": "Pd9Si2", "space_group": "Pnma", "property": "lattice thermal conductivity", "of": {"temperature_K": 600}, "method": {"name": "the phonons' Boltzmann equation with three-phonon, four-phonon and isotope scattering but none by electrons, and wave-like tunnelling between branches, on forces from r²SCAN", "program": "The DFT code, phono3py 4.13 and FourPhonon 1.3, with our own scripts for the force constants", "known_error": "In our tests near 300 K, some in PBEsol, crystals that were too anharmonic for this method or had imaginary modes came out at 0.3 to 4 times the measured value."}, "notes": ["In r²SCAN the crystal has no gap, or one of under 0.1 eV. Heat that electrons carry, which is most of a good metal's, is left out, and so is their scattering of phonons. In our test, InAs, InSb and black phosphorus, whose calculated gaps are under 0.1 eV, came within 13% of their measured conductivities. Cu, TiC and θ-TaN came within 15% of the lattice's part in published calculations that have that scattering, but W was 4 times as high. Al was about 2 to 3.5 times as high as published even without it. TiN, HfN, TaC and NbC, which were checked for their high values, were 4 to 9 times as high as published lattice parts.", "An element's sites are numbered in the order in which the structure lists them.", "The supercells' electrons are smeared by 0.2 eV, which weakens any anomaly that comes from the Fermi surface.", "Wavevectors q are in the reciprocal axes of the conventional cell."], "caution": "Some of these results are doubtful; see the notes after them.", "structure": {"cell": {"a": 9.073, "b": 7.464, "c": 9.455}, "sites": [["Pd", "4c", 0.0503, 0.25, 0.1641], ["Pd", "4c", 0.0591, 0.25, 0.4694], ["Pd", "4c", 0.3506, 0.25, 0.5679], ["Pd", "8d", 0.1016, 0.566, 0.3191], ["Pd", "8d", 0.1126, 0.0574, 0.9062], ["Pd", "8d", 0.1826, 0.5588, 0.6229], ["Si", "4c", 0.1294, 0.25, 0.7114], ["Si", "4c", 0.2733, 0.25, 0.3217]], "relaxed_in": "r²SCAN", "starting_structure": "a calculated one from the Materials Project"}, "values": {"conductivity_W_per_m_K": null}, "ground_state": {"method": "r²SCAN", "program": "dft", "energy_above_hull_meV_per_atom": 0, "magnetic_order": "none"}, "notes_on_the_results": {"notes": ["The conductivity isn't settled, since at 600 K the calculated widths of its phonons are on average 8.8% of their frequencies, and we trust this perturbation theory only up to 8%. The fitted force constants give no imaginary phonon.", "The solution itself came to 0.95 W/(m K), as a mean over directions. That and the figures below may be far off, and count as no values. In our tests, crystals that were too anharmonic mostly came out at 0.4 to 0.9 times their measured conductivities, but CuI at 4 times. The force constants were fitted to the forces in 36 randomly displaced supercells, without the long-range forces of Born charges, which need a gap.", "By direction, the solution came to 1.07 W/(m K) along a, 0.94 along b and 0.84 along c.", "The heat capacity is 2.80 MJ/(m³ K). In displacements as large as classical thermal motion's, the cubic forces are 29% of the harmonic ones. The strongest bonds set that figure, which says little of a loosely held atom. Over all the modes, most of which carry little heat, the phonons' widths are on average 8.8% of their frequencies. Four-phonon collisions make 14% of the scattering of those that carry the heat.", "Half of the heat is carried by phonons below 42 cm⁻¹, and nine tenths below 113, in a spectrum that reaches 394 and whose widest gap runs from 356 to 390. Half is carried by free paths of over 6.7 nm, in modes that hold 0.46% of the heat capacity. Half is carried by phonons that are faster than 2.0 km/s, and half by those that live longer than 2.6 ps. These medians follow whichever modes still carry the heat, so more scattering can raise them.", "By frequency, 49% of the heat is carried below 40 cm⁻¹, and from there, in steps of 20 cm⁻¹, the shares are 29, 7, 4, 3, 3 and 3%, with 3% above 160. By branch, counted from the lowest at each wavevector, the first 6 carry 17, 20, 17, 18, 3 and 3%, and the other 126 together 22%.", "These are the 8 modes with the largest shares of the heat on this mesh of 125 wavevectors, each with its number of equivalent wavevectors, its frequency, speed and lifetime, and their joint share: branch 4 at q = (1/5, 0, 0), ×2, 37 cm⁻¹, 4.9 km/s, 7.9 ps, 7.7%; branch 3 at q = (0, 0, 1/5), ×2, 35 cm⁻¹, 4.7 km/s, 7.3 ps, 6.3%; branch 3 at q = (0, 1/5, 0), ×2, 42 cm⁻¹, 4.5 km/s, 4.4 ps, 4.8%; branch 4 at q = (1/5, 0, 1/5), ×4, 47 cm⁻¹, 4.2 km/s, 3.8 ps, 4.7%; branch 2 at q = (1/5, 1/5, 1/5), ×8, 31 cm⁻¹, 2.4 km/s, 3.4 ps, 2.8%; branch 4 at q = (1/5, 1/5, 0), ×4, 49 cm⁻¹, 3.6 km/s, 2.6 ps, 2.8%; branch 2 at q = (1/5, 0, 1/5), ×4, 25 cm⁻¹, 2.4 km/s, 6.3 ps, 2.6%; branch 2 at q = (1/5, 1/5, 0), ×4, 28 cm⁻¹, 2.5 km/s, 4.5 ps, 2.3%. The modes nearest Γ also stand for the longer waves that the mesh misses, so their shares, and those of the lowest frequencies, depend on the mesh.", "It would be 8% higher without four-phonon scattering, the same with one isotope of each element, and the same by relaxation times. Tunnelling between modes gives 55% of it, or 0.52 W/(m K), which is left out of the shares of the heat above. Our own correction for the longest sound waves, which phono3py's mesh samples poorly, gives 8% of the conductivity. In grains of 100 nm, whose walls scatter every phonon, it is 0.90 W/(m K), or 95% as much. That includes 0.52 W/(m K) of tunnelling, which was calculated again with the walls' scattering added to the modes' widths. Of the heat in those grains, tunnelling aside, half is carried below 42 cm⁻¹ and nine tenths below 120, and the lowest three branches carry 53%. With tunnelling, the conductivity within such a grain is 1.01 W/(m K) along a, 0.91 along b and 0.79 along c. Tunnelling isn't calculated again for the mean values without four-phonon scattering and with one isotope of each element, but is held at 0.52 W/(m K).", "By the fitted force constants, the lowest optical mode at Γ is 38 cm⁻¹, moving the atoms mostly along b, with 99% of its kinetic energy on Pd (32% on Pd5 and 31% on Pd4); and the lowest mode of the waves that double the cell, at q = (1/2, 0, 0), is 26 cm⁻¹, moving the atoms mostly along b, with 96% of its kinetic energy on Pd (25% on Pd4 and 25% on Pd5). Under 40 cm⁻¹ the fit can be off by tens of cm⁻¹, and can hide a weak instability. A mode can be low because its atoms are heavy, so these shares needn't show which atom is held most loosely.", "At 600 K its phonons are strongly damped. Heat then also shifts their frequencies, which is left out, and can change the value by a third or more.", "A separate calculation of its harmonic spectrum, by frozen waves, found no imaginary mode at its own wavevectors."]}, "run_times": {"this_property": ["Drawing of randomly displaced supercells: 4 s on 4 vCPUs (AMD EPYC).", "r²SCAN single point, 40 runs: from 1.9 min (176 atoms, 2×2×2 k-mesh) to 8.2 min (220 atoms, 18 k-points) on 16 vCPUs (AMD EPYC), summing to 2.6 h.", "phono3py and FourPhonon, phonon Boltzmann transport with three-phonon scattering and randomly sampled four-phonon processes, after a fit of force constants to given forces (44 atoms, 125 three-phonon q-points): 9.3 min on 16 vCPUs (AMD EPYC).", "Together these used 43 vCPU-hours."]}}